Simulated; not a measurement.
{"formula": "Ba3LaRh2O9", "space_group": "P-3m1", "property": "magnetic moments under pressure", "method": {"name": "r²SCAN, from cells of slightly less and more volume with the shape and atoms relaxed, at 0 K", "program": "dft", "known_error": "In our tests of r²SCAN on three strongly magnetic metals, the net moment's fall with pressure was within 12% of the measured one in two of them, but three times too small in YFe₂, and in 29 crystals whose d ln m/d ln V was 1 or more, another meta-GGA found no magnetic order in half, and typically differed by a factor of two in the rest."}, "notes": ["The remaining notes are on the crystal's structure and ground state.", "Without a U, r²SCAN can turn an insulating oxide or halide with moments into a metal.", "r²SCAN can give a metal moments that are too large, or that the real one lacks, and can choose the wrong order."], "caution": "The crystal's structure or ground state is in some doubt; see the notes after the results.", "structure": {"cell": {"a": 5.872, "c": 7.363}, "sites": [["Ba", "1a", 0, 0, 0], ["Ba", "2d", "1/3", "2/3", 0.31], ["La", "1b", 0, 0, 0.5], ["Rh", "2d", "1/3", "2/3", 0.8473], ["O", "3e", 0.5, 0, 0], ["O", "6i", 0.1801, 0.8199, 0.6921]], "relaxed_in": "r²SCAN", "starting_structure": "a calculated one from the Alexandria database"}, "values": {"log_moment_slope_with_log_volume": 0.07, "hydrostatic_bulk_modulus_GPa": 132}, "ground_state": {"method": "r²SCAN", "program": "dft", "energy_above_hull_meV_per_atom": 8, "magnetic_order": "ferromagnetic"}, "notes_on_the_results": {"notes": ["With 2% less and more volume (steps of 0.02 in ln V), and the shape and atoms relaxed, in the same magnetic order, the pressure changes by +2.81 and −2.49 GPa, which is a bulk modulus of 132 GPa. Each 1% of volume changes a by 0.26% and c by 0.47%.", "The integral of the spin density's size, which is 0.21 μB per atom, changes by −0.15% when squeezed and by +0.14% when stretched, so d ln m/d ln V is 0.07. The net moment doesn't change.", "The remaining notes are on the crystal's structure and ground state.", "The Rh ions lie on a symmetry axis and, by a rough count from the net moment, may have their d level partly filled. Uniform strains that split it led to no clearly lower state, but no run started from a Jahn–Teller distortion that alternates from ion to ion. So r²SCAN could have missed a gap that needs such a distortion, or an order of the orbitals or charges.", "The ground state leaves out spin–orbit coupling, which is strong on Rh, and can change or remove the moments, and with them the order and any gap."]}, "run_times": {"this_property": ["r²SCAN relaxation in a fixed cell, 7 runs (15 atoms, 525 k-points, spin-polarised): from 17 s (2 steps) to 36 s (5 steps) on 16 vCPUs (AMD EPYC), summing to 3.3 min."]}}